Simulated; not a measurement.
{"title": "Selective deposition: the packing of a layer of SiMe₃(NEt₂) [(diethylamino)trimethylsilane] on amorphous HfO₂ with 6.7 OH per nm²", "series": [{"series": "Selective deposition: a layer of SiMe₃(NEt₂) [(diethylamino)trimethylsilane] on each surface", "what_changes": "the surface"}, {"series": "Selective deposition: a layer of each inhibitor on amorphous HfO₂ with 6.7 OH per nm²", "what_changes": "the inhibitor"}], "layer": "a layer of SiC₃H₉ from SiMe₃(NEt₂), held by Si–O bonds, in place of some of the face's H", "equation": "SiMe₃(NEt₂) + H* → SiC₃H₉* + C₄H₁₁N", "notation": "A star marks what is bound to the surface.", "method": {"slab": "The slab was cut from a glass that the learned potential PET-MAD-S 1.6 quenched from the melt, and that r²SCAN+rVV10 relaxed to zero stress. Its lower part is held, and carries three split water molecules. That potential placed the water, and annealed the slab, and r²SCAN+rVV10 then chose among several forms. For this record DFT relaxed all but the 49 held atoms of the slab's 105 (Hf₂₈H₁₄O₆₃), in a periodic cell of 11.05 by 10.82 Å at 92° (1.19 nm²) that is 30 Å high.", "dft": "Plane-wave PAW DFT, with a cutoff of 540 eV (around which the plane waves fade out), the Γ point alone, Gaussian smearing of 0.01 eV and a dipole correction. Each gas is one molecule in a box, at the same cutoff. Structures were converged on r²SCAN+rVV10's own forces, nearly always to 0.04 eV/Å, and to 0.1 unless a doubt says otherwise, by our optimiser, in which a learned potential only chooses the next point. Each energy is then a single point with a search for lower electronic states, magnetic ones included. The values in HSE06-D3(BJ), optB88-vdW, rev-vdW-DF2 and ωB97M-V are such single points on r²SCAN+rVV10's structures, and not those methods' own minima or saddles.", "form": "Its form is the product of a first reaction on the clean face: exchange of its NEt₂ with the face's O–H.", "search": "Molecules were added one at a time, from 333 starts in all, which the potential PET-MAD (PET-MAD-S 1.6, learned from r²SCAN without spin), with D3(BJ) added, relaxed and ranked. In that search each took the lowest site that was left, and the earlier ones kept theirs, though DFT may have preferred other sites at each coverage. The best were also annealed from 450 K with a second learned potential. At each listed coverage DFT took a few steps from the best few of each search, and relaxed the lowest. A lower packing may exist.", "lower_forms": "In r²SCAN+rVV10, a start from the packing of an inhibitor with other tails found the cell with 4 molecules 0.25 eV lower. DFT relaxed each such form, in which molecules or protons have moved, and perhaps some of the face's own atoms and bonds. The energies below are the lowest forms', but the structures, their other properties and the run times are the first search's."}, "known_errors": ["This method's transition states missed our check against measurements: r²SCAN+rVV10 put 18 of 19, mostly of small molecules on silicon and metals, lower against the gas than experiments do, and was off by 0.38 eV on average (76% of their mean size, or 3.7 decades in a rate at 250 °C), and rev-vdW-DF2 by 0.30 eV (59%). A second check judged r²SCAN+rVV10's mean errors by pass marks that we fixed beforehand. Its measurements are mostly of small molecules, and its desorptions mostly of weakly bound ones, near 200 K. The 55 free-energy barriers to desorption from metals were 22% off, mostly too high, which passes, but is no better than guessing one value for all (rev-vdW-DF2 was 30% off, mostly too low, and misses). Without Au and Ag r²SCAN+rVV10's error is 32%, which would miss. The 31 on bare oxides and graphite were 18% off, which passes (rev-vdW-DF2 was 29% off, and misses). The 20 prefactors of desorption were 1.5 decades off, mostly too high, which only just passes, but is no better than guessing one value for all. The 16 free-energy barriers to a first reaction on metals were 26% off, mostly too low, which misses (rev-vdW-DF2 was 26% off, mostly too low, and misses). The 14 free-energy barriers to a layer's decomposition on metals were 51% off, mostly too high, which misses, and is no better than guessing one value for all (rev-vdW-DF2 was 50% off, and misses). The worst was four times too high, in a perfect layer that left its fragments no free site, and 3 more layers gave no value. The 10 chances that a precursor reacts at a collision were 4.2 decades off, too high in 8, which misses, and is no better than guessing one value for all (rev-vdW-DF2 was 4.0 decades off, too high in 8, and misses). About half of those references are our estimates from the dose that saturates a face, whereas the calculation is for its best site. The 12 chances that H₂ or CH₄ reacts at a collision with a metal were 1.6 decades off, too high in 12, which passes (rev-vdW-DF2 was 1.0 decades off, too high in 10, and passes). The 43 full layers' densities were 27% off, which misses. On metals the outcome was right for 42 of 43 molecules that react on heating, and 18 of 27 that leave whole, which misses. Another 5 of its slowest cases hadn't ended. No rate was checked for a precursor of Mo, Ru or Hf, on a native oxide, or for any precursor on a layer.", "Of 30 random early layers that were searched again, twice as hard and from another seed, 28 (nine on conductors) were compared in r²SCAN+rVV10, as the other two had since been given another form. The full layer's count changed in 10 (36%), by one molecule in seven and by two in three, so its density is rough. At the same coverage the mean energy of adding moved by 0.05 eV on average (4% of its mean size), either way. The first molecule's moved by over 0.1 eV in five, and by 0.69 eV (32%) at most.", "This is one patch of 1.2 nm² of one glass, whose sites differ from each other and from other patches'.", "Every molecule takes one form, that of the first on the clean face, and counts only if it lies about as close to the face as that. Later reactions, such as further bonds to the face or cross-links, are left out, as are the barriers to adding each molecule. The cell holds a whole number of molecules, so the density comes in steps of 0.84 per nm². A real layer has disorder and gaps that so small a cell can't show.", "Energies are electronic ones, extrapolated to no smearing, with no zero-point, thermal or entropy terms and no spin–orbit coupling. They hold for this slab and coverage, and the slab's size wasn't varied for this case.", "These are calculated steps on ideal slabs, and no forecast of whether or where a film grows, even where the methods agree. A rule that we built on such steps called 22 of 50 published cases of selective deposition rightly (44%), where always saying “no selectivity” gets 25."], "coverages": {"about": "An energy of adding is the equation's, for each molecule that was added since the row before, and is negative where that is favourable. Heights are those of each molecule's top atom above the clean face's four highest heavy atoms. The hidden share and the widest opening (a circle's diameter) are of the molecules' van der Waals spheres, seen from straight above. The spacing is the mean distance to the nearest molecule's foot. Charges are Bader's, for each molecule's largest fragment. All but the energies are r²SCAN+rVV10's.", "in_order": [{"molecules": 0, "per_nm2": 0.0, "protons_on_the_face": {"O–H": 8}, "dipole_e_Å": 0.45, "levels_from_the_vacuum_eV": {"highest_filled": -5.68, "lowest_empty": -1.4}}, {"molecules": 1, "per_nm2": 0.8, "energy_of_adding_eV": {"r²SCAN+rVV10": -1.07, "rev-vdW-DF2": -0.94, "optB88-vdW": -1.03, "HSE06-D3(BJ)": -1.12, "ωB97M-V": -1.05}, "bonds_to_the_face": {"Si–O": {"for_each_molecule": 1.0, "mean_Å": 1.63}}, "heights_Å": [3.9], "spacing_Å": 10.8, "hidden_share": 0.25, "widest_opening_Å": 8.9, "charge_e": 0.84, "protons_on_the_face": {"O–H": 7}, "dipole_e_Å": 0.45, "levels_from_the_vacuum_eV": {"highest_filled": -5.68, "lowest_empty": -1.4}}, {"molecules": 2, "per_nm2": 1.7, "bonds_to_the_face": {"Si–O": {"for_each_molecule": 1.0, "mean_Å": 1.65}}, "heights_Å": [3.0, 3.9], "spacing_Å": 5.3, "hidden_share": 0.5, "widest_opening_Å": 4.5, "charge_e": 0.83, "protons_on_the_face": {"O–H": 6}, "dipole_e_Å": 0.5, "levels_from_the_vacuum_eV": {"highest_filled": -5.63, "lowest_empty": -1.33}}, {"molecules": 3, "is": "the full layer", "bonds_to_the_face": {"Si–O": {"for_each_molecule": 1.0, "mean_Å": 1.66}}, "heights_Å": [2.9, 2.9, 3.9], "spacing_Å": 5.1, "hidden_share": 0.75, "widest_opening_Å": 3.8, "charge_e": 0.84, "protons_on_the_face": {"O–H": 5}, "dipole_e_Å": 0.58, "levels_from_the_vacuum_eV": {"highest_filled": -5.58, "lowest_empty": -1.2}}, {"molecules": 4, "per_nm2": 3.3, "is": "one more than the full layer", "bonds_to_the_face": {"Si–O": {"for_each_molecule": 1.0, "mean_Å": 1.67}}, "heights_Å": [3.0, 3.3, 3.6, 3.8], "spacing_Å": 4.7, "hidden_share": 0.94, "widest_opening_Å": 0.9, "charge_e": 0.84, "protons_on_the_face": {"O–H": 4}, "dipole_e_Å": 0.53, "levels_from_the_vacuum_eV": {"highest_filled": -5.67, "lowest_empty": -1.27}}]}, "full_layer": {"criterion": "By our own criterion the layer is full once further molecules would each gain over 0.5 eV less than the first, on average. That is the least limit that we use.", "count_by_each_method_among_the_listed_coverages": {"r²SCAN+rVV10": 4, "rev-vdW-DF2": 4, "optB88-vdW": 4, "HSE06-D3(BJ)": 4, "ωB97M-V": 4}}, "values": [{"quantity": "the energy of adding the first molecule", "eV": {"r²SCAN+rVV10": -1.07, "rev-vdW-DF2": -0.94, "optB88-vdW": -1.03, "HSE06-D3(BJ)": -1.12, "ωB97M-V": -1.05}, "agreement": "The slab's 5 methods with dispersion agree on the sign, and span 0.18 eV, or 17% of r²SCAN+rVV10's value."}, {"quantity": "the mean energy of adding a molecule, up to the full layer", "eV": {"r²SCAN+rVV10": -0.99, "rev-vdW-DF2": -0.86, "optB88-vdW": -1.01, "HSE06-D3(BJ)": -1.09, "ωB97M-V": -1.0}, "agreement": "The slab's 5 methods with dispersion agree on the sign, and span 0.23 eV, or 23% of r²SCAN+rVV10's value."}], "structure": {"about": "The full layer as r²SCAN+rVV10 relaxed it, in Å, without the hydrogens on carbon. The vacuum lies along +z.", "cell_in_the_plane": [[11.05, 0.0], [-0.3, 10.82]], "molecules": ["Si 1.58 3.12 18.49; C 1.44 4.66 19.53; C -0.11 2.55 17.93; C 2.38 1.74 19.47", "Si 6.12 5.32 19.72; C 5.36 4.09 20.91; C 7.73 4.75 18.93; C 6.56 6.85 20.70", "Si 6.65 10.55 18.42; C 5.19 9.58 19.05; C 8.32 9.73 18.50; C 6.80 12.08 19.48"], "atoms_of_the_face_that_they_are_bonded_to": "O 6.34 11.03 16.85; O 2.53 3.46 17.17; O 5.02 5.65 18.55"}, "run_times": ["search for a layer's packing with the learned potential PET-MAD and D3(BJ), 6 runs (118 to 183 atoms): 226 to 484 s each on 32 vCPUs (AMD EPYC).", "r²SCAN+rVV10 relaxation, with the learned potential PET-MAD choosing the steps, 3 runs (105 to 129 atoms): 19 to 298 s each on 16 vCPUs (AMD EPYC, Intel Xeon).", "r²SCAN+rVV10 single point, with a search for lower electronic states, 8 runs (105 to 165 atoms): 85 to 616 s each on 16 vCPUs (AMD EPYC, Intel Xeon).", "anneals by molecular dynamics, and relaxations with a learned potential, and not DFT, 5 runs (117 to 165 atoms): 111 to 142 s each on one shared H100.", "r²SCAN+rVV10 start of a relaxation, with the learned potential PET-MAD choosing the steps, 25 runs (117 to 165 atoms): 35 to 430 s each on 16 vCPUs (AMD EPYC, Intel Xeon).", "r²SCAN+rVV10 relaxation of a molecule in the DFT code, with the learned potential PET-MAD choosing the steps, 2 runs (16 to 28 atoms): 20 to 95 s each on 8 vCPUs (AMD EPYC, Intel Xeon).", "r²SCAN+rVV10 single point of a molecule in the DFT code, with a search for lower electronic states, 2 runs (16 to 28 atoms): 58 to 124 s each on 8 vCPUs (Intel Xeon).", "search for a layer's weakest molecule with the learned potential PET-MAD and D3(BJ) (144 atoms): 55 s on 16 vCPUs (Intel Xeon).", "rev-vdW-DF2 single point, with a search for lower electronic states, 6 runs (105 to 153 atoms): 43 to 161 s each on 16 vCPUs (AMD EPYC, Intel Xeon).", "optB88-vdW single point, with a search for lower electronic states, 6 runs (105 to 153 atoms): 46 to 70 s each on 16 vCPUs (AMD EPYC).", "HSE06-D3(BJ) single point, with a search for lower electronic states (105 atoms): 22 s on one H200.", "ωB97M-V single point, with a search for lower electronic states (105 atoms): 39 s on one H200.", "HSE06-D3(BJ) single point, with a search for lower electronic states, 4 runs (117 to 153 atoms): 411 to 1,282 s each on 16 vCPUs (AMD EPYC, Intel Xeon).", "ωB97M-V single point, with a search for lower electronic states, 4 runs (117 to 153 atoms): 3,508 to 3,789 s each on 16 vCPUs (Intel Xeon).", "HSE06-D3(BJ) single point, with a search for lower electronic states (129 atoms): 24 s on one H100.", "ωB97M-V single point, with a search for lower electronic states (129 atoms): 46 s on one H100.", "rev-vdW-DF2 single point of a molecule in the DFT code, with a search for lower electronic states, 2 runs (16 to 28 atoms): 27 to 117 s each on 8 vCPUs (AMD EPYC, Intel Xeon).", "optB88-vdW single point of a molecule in the DFT code, with a search for lower electronic states, 2 runs (16 to 28 atoms): 53 to 118 s each on 8 vCPUs (AMD EPYC, Intel Xeon).", "HSE06-D3(BJ) single point of a molecule in the DFT code, with a search for lower electronic states (28 atoms): 16 s on one H100.", "ωB97M-V single point of a molecule in the DFT code, with a search for lower electronic states (28 atoms): 84 s on 16 vCPUs (AMD EPYC).", "HSE06-D3(BJ) single point of a molecule in the DFT code, with a search for lower electronic states (16 atoms): 142 s on 8 vCPUs (Intel Xeon).", "ωB97M-V single point of a molecule in the DFT code, with a search for lower electronic states (16 atoms): 252 s on 8 vCPUs (Intel Xeon)."]}